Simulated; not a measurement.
{"formula": "CdTe", "space_group": "P6_422", "property": "effective masses", "method": {"name": "r²SCAN+rVV10 without spin–orbit coupling or phonons, as the bare bands' conductivity masses, averaged over each edge's carriers at 300 K", "program": "The DFT code and BoltzTraP2 26.3.1", "known_error": "In our tests against HSE06 with spin–orbit coupling, r²SCAN's mean masses were 8% off for the electrons of 12 semiconductors and 13% off for the holes of nine, which were mostly too light."}, "notes": ["A carrier's mass is the harmonic mean over directions.", "The distance to the next band is the least at one k-point, among the states within 0.1 eV of the edge.", "Spin–orbit coupling on its heavy atoms can change the masses markedly.", "The remaining notes are on the crystal's structure and ground state.", "A real form can lie above another if it is made at high pressure or temperature. DFT can also misrank two forms, as r²SCAN puts rutile above anatase, and hcp Co above bcc.", "Without spin–orbit coupling, a narrow gap in r²SCAN+rVV10 of a compound of Sb, Te, Hg or Tl can be too wide as well as too narrow."], "structure": {"cell": {"a": 4.526, "c": 10.426}, "sites": [["Cd", "3c", 0.5, 0, 0], ["Te", "3d", 0.5, 0, 0.5]], "relaxed_in": "r²SCAN+rVV10", "starting_structure": "a calculated one from the Materials Project"}, "values": {"electron_mass_mₑ": 0.079, "electron_masses_by_direction_mₑ": {"in the ab plane": 0.088, "along c": 0.066}, "electron_density_of_states_mass_mₑ": 0.076, "effective_density_of_conduction_states_at_300_K_per_cm3": 5.2e+17, "conduction_bottom_at": "Γ", "distance_to_the_next_conduction_band_eV": 2.16, "hole_mass_mₑ": 0.34, "hole_masses_by_direction_mₑ": {"in the ab plane": 0.32, "along c": 0.4}, "hole_density_of_states_mass_mₑ": 0.36, "effective_density_of_valence_states_at_300_K_per_cm3": 5.4e+18, "valence_top_at": "A", "distance_to_the_next_valence_band_eV": 0.37}, "measured": ["Measured on CdTe (zincblende, F-43m): electron mass 0.11 m_e (300 K).", "Measured on CdTe (F-43m): electron mass 0.11 m_e (density-of-states).", "Measured on CdTe (zincblende, F-43m): electron mass 0.096 m_e (298 K).", "Measured on CdTe (F-43m): electron mass 0.1 m_e (298 K).", "Measured on CdTe (zincblende, F-43m): electron mass 0.1 m_e.", "Measured on CdTe (F-43m): electron mass 0.092 m_e (bare mass, polaron effect removed, cyclotron resonance).", "Measured on CdTe (zincblende, F-43m): hole mass 0.66 m_e.", "Measured on CdTe (zincblende, F-43m): hole mass 0.66 m_e (77 K).", "Measured on CdTe (F-43m): hole mass 0.72 m_e.", "Measured on CdTe (F-43m): hole mass 0.72 mₑ (of the heavy hole)."], "ground_state": {"method": "r²SCAN+rVV10", "program": "dft", "energy_above_hull_meV_per_atom": 72, "magnetic_order": "none"}, "notes_on_the_results": {"notes": ["The remaining notes are on the crystal's structure and ground state.", "The crystal's relaxation began in space group P3_121 with 6 atoms in the primitive cell, and ended within 0.03 Å of the higher symmetry of space group P6_422.", "The crystal lies 72 meV per atom above another structure of this formula, a measured one (COD 9008840) in space group F-43m."]}, "run_times": {"this_property": ["r²SCAN+rVV10 single point with band energies, 2 runs (6 atoms, 144 k-points): 20 s (bands at 95 k-points) and 25 s (bands at 43 k-points) on 4 vCPUs (AMD EPYC).", "r²SCAN+rVV10 single point with band energies, 4 runs (6 atoms, 144 k-points): from 11 s (bands at 217 k-points) to 22 s (bands at 320 k-points) on 16 vCPUs (AMD EPYC), summing to 68 s.", "BoltzTraP2, band interpolation and Boltzmann transport (6 atoms, 4 bands, 499 irreducible k-points): 27 s on 4 vCPUs (AMD EPYC).", "Together these used 23 vCPU-minutes."]}}